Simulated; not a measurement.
{"formula": "Li2TiV2S6", "space_group": "C2/m", "property": "magnetic ground state among collinear orders", "method": {"name": "r²SCAN", "program": "dft", "known_error": "On metals of V to Ni other than oxides and halides in our tests, it told rightly whether a magnet has a net moment or is an antiferromagnet in 82 of 96, made strong magnets' net moments 14% too large on average, and gave moments to 13 of 22 that have no magnetic order. Its competing phases and elements may have used any of our builds. Put on one zero, their energies agreed within 0.13 meV per atom in nine of ten, but about one magnetic run in fifty ended in another state."}, "notes": ["The moments are spins alone, and a site's is that within a sphere whose radius is about 0.4 of its atom's shortest bond.", "A label such as S1 counts that element's sites, in the structure's order.", "The polarisation is averaged over about 0.1 eV.", "r²SCAN can give a metal moments that are too large, or that the real one lacks, and can choose the wrong order."], "caution": "Some of these results are doubtful; see the notes after them.", "structure": {"cell": {"a": 5.994, "b": 10.28, "c": 6.421, "beta": 107.14}, "sites": [["Li", "4g", 0, 0.1758, 0], ["Ti", "2c", 0, 0, 0.5], ["V", "4h", 0, 0.3472, 0.5], ["S", "4i", 0.2583, 0, 0.263], ["S", "8j", 0.2335, 0.1694, 0.7228]], "relaxed_in": "r²SCAN", "starting_structure": "a calculated one from the Alexandria database"}, "values": {"magnetic_order": "ferromagnetic", "kind_of_order_is_decided_in_this_method": false, "net_moment_μB_per_formula_unit": 4.0, "magnetisation_T": 0.25, "site_moments_μB": {"Ti": 0.22, "V": 1.66, "S1": -0.07, "S2": -0.04}, "spin_polarisation_at_fermi_level_percent": 100, "whole_band_gap_of_the_insulating_spin_eV": 0.94, "list_of_orders": [{"order": "parallel spins", "energy_meV_per_magnetic_atom": 0}, {"order": "spins opposed in none of the V–V pairs at 3.14 Å, none at 3.60 Å and all at 6.42 Å", "energy_meV_per_magnetic_atom": 0.3}, {"order": "spins opposed in none of the V–V pairs at 3.14 Å, all at 3.60 Å and none at 6.42 Å", "energy_meV_per_magnetic_atom": 11.1}, {"order": "spins opposed in none of the V–V pairs at 3.14 Å, all at 3.60 Å and half at 6.42 Å", "energy_meV_per_magnetic_atom": 11.6}, {"order": "spins opposed in all of the V–V pairs at 3.14 Å, half at 3.60 Å and all at 6.42 Å", "energy_meV_per_magnetic_atom": 132}]}, "ground_state": {"method": "r²SCAN", "program": "dft", "energy_above_hull_meV_per_atom": 1}, "notes_on_the_results": {"notes": ["By their coarse meshes of k-points, the list's energies can be several meV off.", "The magnetic order is undecided, since the lowest states are too close to rank with confidence. One of them has opposed spins and no net moment, and the values are for another.", "This is the lowest state found from 14 collinear starts. The list's distances and energies, per V, are from rougher runs with fewer k-points, on the structure relaxed from parallel spins. With the full k-points, and relaxed only where that promised a gain, the best other state lies 0.3 meV per V higher. The list leaves out further states, from +12.1 up.", "It is a half-metal, with its gap in the minority spin.", "The ground state's bands, in r²SCAN, touch or overlap only slightly, and that functional can close a real gap."]}}